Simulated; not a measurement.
{"property": "XPS core-level shifts at a defect", "host": "4H-SiC", "formula": "SiC", "space_group": "P6_3mc", "defect": "Hf on a site of Si", "symbol": "Hf_Si(0)", "charge": 0, "series": ["Core-level shifts of the host's atoms around a guest on a site of Si in 4H-SiC"], "method": "Every value is calculated by DFT, and not measured, in the plane-wave PAW program VASP 6.6.1. The cell has 160 sites, on a lattice from r²SCAN in our DFT code, with one mean-value k-point, a cutoff of 410 eV and the PAW files C, Hf_sv_GW and Si_GW. The start is the lowest state of this charge in an earlier search of many sites, shapes and spins, in r²SCAN and HSE06. Its relaxation is in the meta-GGA r²SCAN, as a closed shell. That state's bonds, charges and core levels are used to choose at most three atoms, within 5.5 Å of the defect. On that structure, r²SCAN, the screened hybrid HSE06 and the GGA PBEsol give each one's binding energy as the difference of two total energies (ΔSCF), without and with a whole core hole. Its electron leaves the cell, the valence electrons relax, and the atoms and the other core electrons are held. The hole has no spin, and there is no spin–orbit coupling. Such an energy holds a constant of the PAW file, so only its shift is given, from a reference in the same supercell. Our own code aligns each cell with the perfect one by its far atoms' core levels, and takes out the potential of a charged defect's images, as Kumagai and Oba's point charges (Phys. Rev. B 89, 195205) in the crystal's calculated static permittivity. Bader charges are from critic2, with the smooth valence density summed in the whole density's basins, so they can differ from all-electron ones. The warm-ups start from neutral atoms' density, which in a charged cell draws a harmless warning from VASP's mixer (BRMIX).", "definitions": "A positive shift is to a higher binding energy. It's that between two peaks of one sample, with one Fermi level, in the limit of few defects. A defect that moves the Fermi level also moves all the peaks together, which isn't counted. A charged defect's own potential is counted, with no screening by free carriers or by a nearby defect of the other sign. The initial-state part is from the Kohn–Sham core level in the ground state, and the screening part is the rest, which is negative where the electrons screen the hole better than at the reference. The final state is the one that an SCF with a closed shell reached, and there are no satellites, widths or intensities. Few atoms lie beside a dilute defect, so a shift doesn't show that its peak could be seen. A small v is a vacancy.", "lab_check": "This method missed its lab check, whose mark was a mean miss of 25%. On 36 shifts of a host's atom with one or two known bonds changed, r²SCAN's mean miss was 0.63 eV, or 56% of the measured shifts' mean size (59% in HSE06 and 52% in PBEsol). Of the 34 that were measured at 0.3 eV or more, it gave 33 the right sign and 1 almost no shift, but it gave the smaller shift of Si–H in silicon the wrong sign. All are lines of O, C, Si, Ge or As, so no metal's line was checked, and none was measured at a lone defect in a bulk crystal. They are of the same bond at a surface, at an interface or in a film, where its strain, screening and charge differ. Our shift was too large in 13 of the 14 where our defect was charged (mostly O–H), and too small in 15 of the 22 where it was neutral. On 6 shifts between two forms of a guest, mostly in heavily doped or implanted samples, r²SCAN's mean miss was 2.55 eV (89%), with every sign right. Most of that miss is from two shifts in SiO₂ between forms of opposite charge, which it made about 2.5 times too large.", "known_error": "In our tests in r²SCAN, a cell about twice as large moved 35 shifts at 16 charged defects by a mean 0.02 eV (1.5% of their mean size) and at most 0.08, and 12 shifts at 6 neutral ones by a mean 0.04 eV (6%) and at most 0.15, at a deep defect in silicon. A cutoff of 600 eV with harder PAW files for the light elements moved 20 shifts by a mean 0.01 eV (0.7%). Like atoms' core levels in the perfect cells differ by up to 0.04 eV, and mostly by under 0.01, so a shift of under 0.1 eV means little. Searching 47 defects again, with three times the random moves, found a state that was over 0.1 eV lower at 5 of their 154 stable charges (3%), all in oxides.", "notes": ["Hf's own line isn't given, as this defect is the reference for Hf's other forms in this crystal.", "In our tests on a few gas molecules, the frozen core of this PAW file for Si made Si 2p shifts about 10% larger than all-electron ΔSCF's in PySCF with bonds to F or Cl, and about 20% with bonds to O."], "lines": [{"line": "C 1s", "atom": "C2", "which": "the C whose bonds the defect changes most, or one of several such, which is on or near a site of its own, 2.1 Å from the nearest part of the defect", "neighbours_in_r²SCAN": "3 Si at 1.85 Å and 1 Hf at 2.09 Å", "Bader_charge_in_r²SCAN_e": -2.57, "against": "the line of C on the same kind of site in the perfect crystal", "shift_eV": {"r²SCAN": -0.62, "HSE06": -0.62, "PBEsol": -0.58}, "shift_from_the_mean_line_of_all_its_sites_eV": {"r²SCAN": -0.64, "HSE06": -0.65, "PBEsol": -0.6}, "agreement_between_methods": "The three methods agree on the sign. They span 0.04 eV, or 7% of their mean size.", "parts_in_r²SCAN_eV": {"initial_state": -0.55, "screening": -0.07}, "alignment_and_images_included_in_r²SCAN_eV": 0.06, "reference_sites_in_r²SCAN": [{"is_this_atom's": true, "share": 0.5, "neighbours": "4 Si at 1.88 to 1.90 Å", "Bader_charge_e": -2.73, "shift_from_the_mean_eV": -0.03}, {"share": 0.5, "neighbours": "4 Si at 1.89 Å", "Bader_charge_e": -2.73, "shift_from_the_mean_eV": 0.03}]}, {"line": "C 1s", "atom": "C6", "which": "of the C at and around the defect, the one with the largest positive initial-state shift, which is on or near a site of its own, 3.0 Å from the nearest part of the defect", "neighbours_in_r²SCAN": "4 Si at 1.91 to 1.92 Å", "Bader_charge_in_r²SCAN_e": -2.72, "against": "the line of C on the same kind of site in the perfect crystal", "shift_eV": {"r²SCAN": 0.21, "HSE06": 0.22, "PBEsol": 0.19}, "shift_from_the_mean_line_of_all_its_sites_eV": {"r²SCAN": 0.23, "HSE06": 0.24, "PBEsol": 0.22}, "agreement_between_methods": "The three methods agree on the sign. They span 0.03 eV, or 15% of their mean size.", "parts_in_r²SCAN_eV": {"initial_state": 0.32, "screening": -0.11}, "alignment_and_images_included_in_r²SCAN_eV": 0.06, "reference_sites_in_r²SCAN": [{"share": 0.5, "neighbours": "4 Si at 1.88 to 1.90 Å", "Bader_charge_e": -2.73, "shift_from_the_mean_eV": -0.03}, {"is_this_atom's": true, "share": 0.5, "neighbours": "4 Si at 1.89 Å", "Bader_charge_e": -2.73, "shift_from_the_mean_eV": 0.03}]}, {"line": "Si 2p", "atom": "Si19", "which": "of the Si at and around the defect, the one with the largest initial-state shift, which is on or near a site of its own, 4.9 Å from the nearest part of the defect", "neighbours_in_r²SCAN": "4 C at 1.88 to 1.92 Å", "Bader_charge_in_r²SCAN_e": 2.72, "against": "the line of Si on the same kind of site in the perfect crystal", "shift_eV": {"r²SCAN": 0.13, "HSE06": 0.14, "PBEsol": 0.12}, "shift_from_the_mean_line_of_all_its_sites_eV": {"r²SCAN": 0.11, "HSE06": 0.12, "PBEsol": 0.1}, "agreement_between_methods": "The three methods agree on the sign. They span 0.02 eV, or 15% of their mean size.", "parts_in_r²SCAN_eV": {"initial_state": 0.16, "screening": -0.03}, "alignment_and_images_included_in_r²SCAN_eV": 0.06, "reference_sites_in_r²SCAN": [{"is_this_atom's": true, "share": 0.5, "neighbours": "4 C at 1.88 to 1.89 Å", "Bader_charge_e": 2.74, "shift_from_the_mean_eV": -0.02}, {"share": 0.5, "neighbours": "4 C at 1.89 to 1.90 Å", "Bader_charge_e": 2.73, "shift_from_the_mean_eV": 0.02}]}], "structure_in_r²SCAN": {"shape": "One Hf lies on a 4-fold site of Si, with 4 C at 2.09 to 2.12 Å. The site of Si that holds Hf is of kind 1 of 2, which has 4 C at 1.88 to 1.89 Å in the perfect crystal.", "largest_force_eV_per_Å": 0.03, "triplet_above_the_closed_shell_at_this_structure_and_k_point_eV": 2.99, "nearest_and_most_shifted_atoms": {"columns": "atom, x, y and z (Å from the defect's middle), Bader charge (e), and initial-state shift (eV; C 1s and Si 2p) from its own site in the perfect crystal, or for one of the defect's own atoms from its reference", "rows": ["Hf1 0.000 0.000 0.000 +2.00 –", "C2 -1.729 0.997 -0.626 -2.57 -0.55", "C3 -0.002 -1.995 -0.628 -2.57 -0.56", "C4 1.733 1.002 -0.626 -2.58 -0.57", "C5 -0.001 0.004 2.117 -2.58 -0.49", "C6 -0.001 0.002 -3.026 -2.72 +0.32", "Si7 -0.001 -1.829 -2.473 +2.74 +0.00", "Si8 1.586 0.918 -2.471 +2.74 +0.00", "Si9 -1.587 0.916 -2.472 +2.74 +0.00", "Si10 1.554 -2.706 0.067 +2.74 -0.02", "Si11 -1.569 2.701 0.068 +2.74 -0.02", "Si12 -1.558 -2.714 0.066 +2.75 +0.00", "Si13 3.130 0.013 0.068 +2.75 +0.00", "Si14 1.573 2.706 0.067 +2.75 -0.01", "Si15 -3.131 0.010 0.065 +2.75 +0.00", "Si16 1.548 -0.890 2.621 +2.73 +0.01", "C17 3.077 -1.772 -0.555 -2.73 +0.09", "C18 -3.077 -1.775 -0.558 -2.73 +0.08", "Si19 -0.001 0.004 -4.948 +2.72 +0.16"]}, "primitive_cell_Å": ["3.0779 0.0000 0.0000", "-1.5390 2.6655 0.0000", "0.0000 0.0000 10.0772"], "supercell_matrix": [[0, 4, 0], [2, -1, -1], [-5, -2, 0]], "nearest_image_Å": 12.3}, "run_times": ["r²SCAN relaxation in VASP, with core levels and a triplet's single point (160 atoms): 433 s on 16 vCPUs (AMD EPYC).", "r²SCAN relaxation of the perfect cell in VASP, with core levels and Bader charges (160 atoms): 369 s on 16 vCPUs (AMD EPYC).", "r²SCAN single point in VASP, and its Bader charges in critic2, 2 runs (160 atoms): 204 to 228 s each on 16 vCPUs (AMD EPYC).", "r²SCAN single points without a core hole and with each, in VASP, from a semilocal warm-up, 3 runs (160 atoms): 379 to 752 s each on 16 vCPUs (AMD EPYC).", "HSE06 single point without a core hole, in VASP, from a semilocal warm-up, 2 runs (160 atoms): 551 to 651 s each on 16 vCPUs (AMD EPYC).", "HSE06 single point with a core hole, in VASP, from a semilocal warm-up, 7 runs (160 atoms): 397 to 802 s each on 16 vCPUs (AMD EPYC, Intel Xeon).", "PBEsol single points without a core hole and with each, in VASP, from a semilocal warm-up, 3 runs (160 atoms): 191 to 249 s each on 16 vCPUs (AMD EPYC).", "PBEsol single point without a core hole, in VASP, from a semilocal warm-up (160 atoms): 72 s on 16 vCPUs (AMD EPYC)."]}